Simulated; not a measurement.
{"formula": "CoPd12Zn3", "space_group": "P4/mmm", "property": "relaxed structure and formation energy", "method": {"name": "r²SCAN", "program": "dft", "known_error": "On magnetic metals in our tests, it missed measured formation enthalpies by 0.08 eV per atom and volumes by 2% on average. Its competing phases and elements may have used any of our builds. Put on one zero, their energies agreed within 0.13 meV per atom in nine of ten, but about one magnetic run in fifty ended in another state."}, "notes": ["A learned potential took the relaxation's first steps, and DFT finished it. No distortion of lower symmetry was looked for, except any that an order of spins or orbitals brings, so the crystal may be unstable against one.", "The hull is built from a list of measured and predicted phases of these elements, in the same method. Most of those were relaxed by a learned potential and then loosely by DFT, which in a few left the potential's cell as it was.", "In our tests the cohesive energies of 22 transition metals missed by 0.4 eV per atom on average, and a compound carries its elements' errors in proportion.", "The states at the Fermi level are averaged over about 0.1 eV.", "A label such as Pd1 counts that element's sites, in the structure's order.", "Our list of phases has no other structure of this formula, so none was compared.", "r²SCAN puts the magnetic metals Cr, Fe and Co too low in energy beside many of their compounds, so one that has been made can seem unstable, most of all where that element is among its competing phases. In our tests, the formation energies of CoSb, Co₂P, Zr₂Co, HfCo₂, FeGe, FeSi and Cr₃Si lay about 0.1 to 0.2 eV per atom above measured ones, but those of Pt's alloys with Cr or Fe (CrPt₃, FePt, FePt₃ and Fe₃Pt) lay about as far below.", "r²SCAN can give a metal moments that are too large, or that the real one lacks, and can choose the wrong order."], "values": {"formation_energy_eV_per_atom": -0.236, "energy_above_hull_meV_per_atom": 43, "cohesive_energy_eV_per_atom": 3.88, "band_gap_eV": 0.0, "states_at_fermi_level_per_eV_per_atom": 0.98, "unenhanced_sommerfeld_coefficient_mJ_per_K2_per_mol_of_atoms": 2.32, "density_g_per_cm3": 11.01, "volume_Å3_per_atom": 14.44, "magnetic_order": "ferromagnetic", "kind_of_order_is_decided_in_this_method": true, "net_moment_μB_per_formula_unit": 3.44, "dimensions_of_bonding": 3, "is_polar": false, "nearest_neighbours_Å": {"Co–Pd": 2.72, "Pd–Pd": 2.72, "Pd–Zn": 2.72}, "neighbours": {"Co": "12 Pd at 2.72 Å [cuboctahedron]", "Pd1": "8 Pd at 2.72 Å and 4 Co at 2.72 Å [cuboctahedron]", "Pd2, Pd3 and Pd5": "4 Zn at 2.72 to 2.74 Å and 8 Pd at 2.72 to 2.75 Å [cuboctahedron]", "Pd4": "2 Co at 2.72 Å, 8 Pd (6 at 2.72 and 2 at 2.74 Å) and 2 Zn at 2.76 Å [cuboctahedron]", "Zn1 and Zn2": "12 Pd at 2.72 to 2.76 Å [cuboctahedron]"}, "shortest_distances_of_other_pairs_Å": {"Co–Co": 3.85, "Zn–Zn": 3.85, "Co–Zn": 3.9}, "lowest_mixture_of_other_formulas": [{"formula": "Pd2Zn", "space_group": "Pnma", "share_of_atoms": 0.562, "formation_energy_eV_per_atom": -0.48, "structure_is_from": "the Materials Project"}, {"formula": "CoPd8", "space_group": "I4/mmm", "share_of_atoms": 0.375, "formation_energy_eV_per_atom": -0.021, "structure_is_from": "OQMD"}, {"formula": "CoPd2", "space_group": "I4/mmm", "share_of_atoms": 0.062, "formation_energy_eV_per_atom": -0.025, "structure_is_from": "Alexandria"}], "energy_above_that_mixture_meV_per_atom": 43}, "structure": {"cell": {"a": 3.851, "c": 15.574}, "sites": [["Co", "1a", 0, 0, 0], ["Pd", "1c", 0.5, 0.5, 0], ["Pd", "1d", 0.5, 0.5, 0.5], ["Pd", "2h", 0.5, 0.5, 0.2482], ["Pd", "4i", 0, 0.5, 0.123], ["Pd", "4i", 0, 0.5, 0.3744], ["Zn", "1b", 0, 0, 0.5], ["Zn", "2g", 0, 0, 0.2502]], "relaxed_in": "r²SCAN", "before_relaxation": {"source": "a calculated one from the Alexandria database", "space_group": "P4/mmm", "cell": {"a": 3.894, "c": 15.673}, "sites": [["Co", "1a", 0, 0, 0], ["Pd", "1c", 0.5, 0.5, 0], ["Pd", "1d", 0.5, 0.5, 0.5], ["Pd", "2h", 0.5, 0.5, 0.2472], ["Pd", "4i", 0, 0.5, 0.1215], ["Pd", "4i", 0, 0.5, 0.374], ["Zn", "1b", 0, 0, 0.5], ["Zn", "2g", 0, 0, 0.2498]]}}, "notes_on_the_results": {"notes": ["The formation energy is relative to ferromagnetic fcc Co (lower in r²SCAN than its usual form), fcc Pd (ferromagnetic in r²SCAN, unlike the real metal; the moments lower that metal by about 10 meV per Pd atom) and hcp Zn."]}, "run_times": {"relaxation_and_ground_state": ["The learned potential PET-OMat, first guess at the structure, which DFT may not use (16 atoms): 7 s on 4 vCPUs (AMD EPYC).", "r²SCAN single point (16 atoms, 36 k-points, spin-polarised): 39 s on 4 vCPUs (AMD EPYC).", "r²SCAN single point, 2 runs (32 atoms, spin-polarised): 40 s (100 k-points, light settings) and 12 min (486 k-points) on 16 vCPUs (Intel Xeon).", "r²SCAN single point (32 atoms, 352 k-points, spin-polarised): 88 min on 32 vCPUs (Intel Xeon).", "r²SCAN relaxation, 3 runs (16 atoms, spin-polarised): from 42 s (196 k-points, 6 steps) to 2.8 min (972 k-points, 5 steps) on 16 vCPUs (Intel Xeon), summing to 4.6 min.", "r²SCAN single point, 3 runs (16 atoms, light settings): from 15 s (196 k-points) to 28 s (200 k-points, spin-polarised) on 4 vCPUs (AMD EPYC), summing to 68 s.", "r²SCAN single point, 8 runs (spin-polarised): from 16 s (16 atoms, 256 k-points, light settings) to 3.9 min (64 atoms, 64 k-points, light settings) on 16 vCPUs (Intel Xeon), summing to 9.4 min.", "r²SCAN relaxation, 2 runs (32 atoms, spin-polarised): 14 min (80 k-points, 7 steps) and 27 min (486 k-points, 5 steps) on 16 vCPUs (Intel Xeon).", "r²SCAN relaxation, 2 runs (32 atoms, spin-polarised): 59 min (80 k-points, 7 steps) and 89 min (352 k-points, 6 steps) on 32 vCPUs (Intel Xeon).", "r²SCAN single point with band energies (16 atoms, 972 k-points, bands at 111 k-points, spin-polarised): 83 s on 16 vCPUs (Intel Xeon).", "Together these used 145 vCPU-hours."]}}